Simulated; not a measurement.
{"series": "GaN with 8 Zn on cation sites and 8 Si on cation sites, in a cell of 48 formula units, as a film", "what_changes": "the strain", "about": "These values are gathered from the members' own records, and the series may have further members that aren't given here. A pair of members is compared in the methods that have both. The methods disagree on it if two put it in opposite orders, each by more than any stated margin, and it's otherwise too close to tell if one is within that margin. Signs are counted likewise. A percentage is null where the mean size is within the margin. Agreement between methods doesn't show that they're right.", "quantities": [{"quantity": "the wurtzite phase's gap, in eV", "methods_and_checks": ["DFT, from structures that the learned potential PET-MAD proposed. Each semilocal functional has its own relaxations, and any other method is a single point on those of r²SCAN+rVV10. A film is a bulk cell, strained from its own composition's stress-free wurtzite phase. The gap counts a defect's level. The nearest checks against measurements follow. The HSE06 gap, against AlScN, AlBN, AlYN and ZnMgO films: 12% off on 13 values (mark 10%); the changes are 39% off; 7 of 8 go the right way. This missed our marks."], "members": [{"member": "-2%", "r²SCAN+rVV10": 1.75, "r²SCAN": 1.75, "PBEsol": 1.3, "LDA": 1.5, "HSE06": 2.72}, {"member": "0%", "r²SCAN+rVV10": 1.73, "r²SCAN": 1.74, "PBEsol": 1.29, "LDA": 1.5, "HSE06": 2.69}, {"member": "2%", "r²SCAN+rVV10": 1.68, "r²SCAN": 1.68, "PBEsol": 1.24, "LDA": 1.45, "HSE06": 2.61}], "agreement": {"margin": 0.03, "all methods": {"on_each_member's_sign": {"agree": 3, "disagree": 0}, "on_each_pair's_order": {"agree": 2, "disagree": 0, "too_close_to_tell": 1}}, "r²SCAN against r²SCAN+rVV10": {"on_each_member's_sign": {"agree": 3, "disagree": 0}, "on_each_pair's_order": {"agree": 2, "disagree": 0, "too_close_to_tell": 1}, "mean_difference": 0.00333, "mean_absolute_difference_as_percent_of_the_mean_size": 0.2, "mean_absolute_difference_in_changes_between_members_as_percent_of_their_mean_size": 14.3}, "PBEsol against r²SCAN+rVV10": {"on_each_member's_sign": {"agree": 3, "disagree": 0}, "on_each_pair's_order": {"agree": 2, "disagree": 0, "too_close_to_tell": 1}, "mean_difference": -0.443, "mean_absolute_difference_as_percent_of_the_mean_size": 25.8, "mean_absolute_difference_in_changes_between_members_as_percent_of_their_mean_size": 14.3}, "LDA against r²SCAN+rVV10": {"on_each_member's_sign": {"agree": 3, "disagree": 0}, "on_each_pair's_order": {"agree": 2, "disagree": 0, "too_close_to_tell": 1}, "mean_difference": -0.237, "mean_absolute_difference_as_percent_of_the_mean_size": 13.8, "mean_absolute_difference_in_changes_between_members_as_percent_of_their_mean_size": 28.6}, "HSE06 against r²SCAN+rVV10": {"on_each_member's_sign": {"agree": 3, "disagree": 0}, "on_each_pair's_order": {"agree": 2, "disagree": 0, "too_close_to_tell": 1}, "mean_difference": 0.953, "mean_absolute_difference_as_percent_of_the_mean_size": 55.4, "mean_absolute_difference_in_changes_between_members_as_percent_of_their_mean_size": 57.1}}}, {"quantity": "the barrier to uniform reversal by the layered hexagonal structure, in meV per formula unit", "methods_and_checks": ["DFT, from structures that the learned potential PET-MAD proposed. Each semilocal functional has its own relaxations, and any other method is a single point on those of r²SCAN+rVV10. A film is a bulk cell, strained from its own composition's stress-free wurtzite phase. A barrier is its top over the starting state, so it leaves out the larger climb from any lower structure on the way. Barriers have no measured values. The nearest checks against measurements follow, for r²SCAN+rVV10. The steepest slope of a uniform reversal's energy against its polarisation, in stress-free cells, against alloy films' coercive fields: 4.0 times as large on 9 values (mark 50%). This missed our marks. In clamped AlScN it's 6 times. Films switch by nuclei and moving walls. That slope's relative changes, against those of coercive fields: the changes are 39% off; 12 of 14 go the right way. This met our marks."], "members": [{"member": "-2%", "r²SCAN+rVV10": 643.2, "r²SCAN": 624.2, "PBEsol": 605.0, "LDA": 638.9, "HSE06": 637.7}, {"member": "0%", "r²SCAN+rVV10": 565.2, "r²SCAN": 557.2, "PBEsol": 532.8, "LDA": 557.5, "HSE06": 569.1}, {"member": "2%", "r²SCAN+rVV10": 479.6, "r²SCAN": 480.2, "PBEsol": 449.0, "LDA": 466.8, "HSE06": 487.9}], "agreement": {"margin": 2.0, "all methods": {"on_each_member's_sign": {"agree": 3, "disagree": 0}, "on_each_pair's_order": {"agree": 3, "disagree": 0}}, "r²SCAN against r²SCAN+rVV10": {"on_each_member's_sign": {"agree": 3, "disagree": 0}, "on_each_pair's_order": {"agree": 3, "disagree": 0}, "mean_difference": -8.8, "mean_absolute_difference_as_percent_of_the_mean_size": 1.6, "mean_absolute_difference_in_changes_between_members_as_percent_of_their_mean_size": 12.0}, "PBEsol against r²SCAN+rVV10": {"on_each_member's_sign": {"agree": 3, "disagree": 0}, "on_each_pair's_order": {"agree": 3, "disagree": 0}, "mean_difference": -33.7, "mean_absolute_difference_as_percent_of_the_mean_size": 6.0, "mean_absolute_difference_in_changes_between_members_as_percent_of_their_mean_size": 4.6}, "LDA against r²SCAN+rVV10": {"on_each_member's_sign": {"agree": 3, "disagree": 0}, "on_each_pair's_order": {"agree": 3, "disagree": 0}, "mean_difference": -8.27, "mean_absolute_difference_as_percent_of_the_mean_size": 1.5, "mean_absolute_difference_in_changes_between_members_as_percent_of_their_mean_size": 5.2}, "HSE06 against r²SCAN+rVV10": {"on_each_member's_sign": {"agree": 3, "disagree": 0}, "on_each_pair's_order": {"agree": 3, "disagree": 0}, "mean_difference": 2.23, "mean_absolute_difference_as_percent_of_the_mean_size": 1.0, "mean_absolute_difference_in_changes_between_members_as_percent_of_their_mean_size": 8.4}}}, {"quantity": "the barrier on the lowest free path found, in meV per formula unit", "methods_and_checks": ["DFT, from structures that the learned potential PET-MAD proposed. Each semilocal functional has its own relaxations, and any other method is a single point on those of r²SCAN+rVV10. A film is a bulk cell, strained from its own composition's stress-free wurtzite phase. A barrier is its top over the starting state, so it leaves out the larger climb from any lower structure on the way. On a free path the rows of atoms needn't reverse in step, so its barrier depends on the cell's size. The main method is r²SCAN+rVV10. The other methods have only the saddle that is highest in the main one. Barriers have no measured values. The nearest checks against measurements follow, for r²SCAN+rVV10. The steepest slope of a uniform reversal's energy against its polarisation, in stress-free cells, against alloy films' coercive fields: 4.0 times as large on 9 values (mark 50%). This missed our marks. In clamped AlScN it's 6 times. Films switch by nuclei and moving walls. That slope's relative changes, against those of coercive fields: the changes are 39% off; 12 of 14 go the right way. This met our marks."], "members": [{"member": "-2%", "r²SCAN+rVV10": 121.2, "r²SCAN": 114.6, "PBEsol": 113.8, "LDA": 121.7, "HSE06": 112.1}, {"member": "0%", "r²SCAN+rVV10": 114.7, "r²SCAN": 108.9, "PBEsol": 107.4, "LDA": 114.4, "HSE06": 107.0}, {"member": "2%", "r²SCAN+rVV10": 99.3, "r²SCAN": 94.2, "PBEsol": 92.2, "LDA": 98.4, "HSE06": 92.4}], "agreement": {"margin": 2.0, "all methods": {"on_each_member's_sign": {"agree": 3, "disagree": 0}, "on_each_pair's_order": {"agree": 3, "disagree": 0}}, "r²SCAN against r²SCAN+rVV10": {"on_each_member's_sign": {"agree": 3, "disagree": 0}, "on_each_pair's_order": {"agree": 3, "disagree": 0}, "mean_difference": -5.83, "mean_absolute_difference_as_percent_of_the_mean_size": 5.2, "mean_absolute_difference_in_changes_between_members_as_percent_of_their_mean_size": 6.8}, "PBEsol against r²SCAN+rVV10": {"on_each_member's_sign": {"agree": 3, "disagree": 0}, "on_each_pair's_order": {"agree": 3, "disagree": 0}, "mean_difference": -7.27, "mean_absolute_difference_as_percent_of_the_mean_size": 6.5, "mean_absolute_difference_in_changes_between_members_as_percent_of_their_mean_size": 1.4}, "LDA against r²SCAN+rVV10": {"on_each_member's_sign": {"agree": 3, "disagree": 0}, "on_each_pair's_order": {"agree": 3, "disagree": 0}, "mean_difference": -0.233, "mean_absolute_difference_as_percent_of_the_mean_size": 0.5, "mean_absolute_difference_in_changes_between_members_as_percent_of_their_mean_size": 6.4}, "HSE06 against r²SCAN+rVV10": {"on_each_member's_sign": {"agree": 3, "disagree": 0}, "on_each_pair's_order": {"agree": 3, "disagree": 0}, "mean_difference": -7.9, "mean_absolute_difference_as_percent_of_the_mean_size": 7.1, "mean_absolute_difference_in_changes_between_members_as_percent_of_their_mean_size": 10.0}}}, {"quantity": "the polarisation that reverses by the layered hexagonal structure, in μC/cm²", "methods_and_checks": ["DFT, from structures that the learned potential PET-MAD proposed. Each semilocal functional has its own relaxations, and any other method is a single point on those of r²SCAN+rVV10. A film is a bulk cell, strained from its own composition's stress-free wurtzite phase. The nearest checks against measurements follow, for r²SCAN+rVV10. The polarisation, against the remanent one of AlScN, AlBN, AlYN, AlGdN, GaScN and ZnMgO films: 7% off on 15 values (mark 10%); the changes are 37% off; 6 of 6 go the right way. This met our marks."], "members": [{"member": "-2%", "r²SCAN+rVV10": 145.7, "r²SCAN": 144.7, "PBEsol": 145.3, "LDA": 148.5}, {"member": "0%", "r²SCAN+rVV10": 137.2, "r²SCAN": 136.5, "PBEsol": 136.9, "LDA": 139.7}, {"member": "2%", "r²SCAN+rVV10": 129.7, "r²SCAN": 129.3, "PBEsol": 129.5, "LDA": 132.0}], "agreement": {"margin": 0.3, "all methods": {"on_each_member's_sign": {"agree": 3, "disagree": 0}, "on_each_pair's_order": {"agree": 3, "disagree": 0}}, "r²SCAN against r²SCAN+rVV10": {"on_each_member's_sign": {"agree": 3, "disagree": 0}, "on_each_pair's_order": {"agree": 3, "disagree": 0}, "mean_difference": -0.7, "mean_absolute_difference_as_percent_of_the_mean_size": 0.5, "mean_absolute_difference_in_changes_between_members_as_percent_of_their_mean_size": 3.8}, "PBEsol against r²SCAN+rVV10": {"on_each_member's_sign": {"agree": 3, "disagree": 0}, "on_each_pair's_order": {"agree": 3, "disagree": 0}, "mean_difference": -0.3, "mean_absolute_difference_as_percent_of_the_mean_size": 0.2, "mean_absolute_difference_in_changes_between_members_as_percent_of_their_mean_size": 1.2}, "LDA against r²SCAN+rVV10": {"on_each_member's_sign": {"agree": 3, "disagree": 0}, "on_each_pair's_order": {"agree": 3, "disagree": 0}, "mean_difference": 2.53, "mean_absolute_difference_as_percent_of_the_mean_size": 1.8, "mean_absolute_difference_in_changes_between_members_as_percent_of_their_mean_size": 3.1}}}]}